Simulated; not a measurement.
{"material": "monolayer PdS₂ on Re(0001)", "family": "contacts to monolayer semiconductors", "design": {"channel": "PdS2", "contact": "Re", "face": null}, "system": "monolayer PdS₂ on Re(0001)", "channel": "PdS₂", "contact": "Re", "contact_structure": "hcp", "contact_face": "(0001)", "method": "One unstrained sheet on a slab of the contact, relaxed in r²SCAN+rVV10 by our DFT code, with 0.1 eV of Gaussian smearing, from a structure that the learned potential PET-MAD had chosen and relaxed. The free sheet's HSE06 band edges, with spin–orbit shifts from r²SCAN in VASP, are placed by the electrostatic potential at the sheet's innermost atoms. The values are the cells' weighted mean.", "check_against_measurements": {"summary": "Against published spectra of 18 monolayers on clean conductors (such as those of Bruix et al.), hole barriers were 0.20 eV off (root mean square, and 0.64 at worst), and the change from one channel to another 0.13 eV off, while three monolayer transistors' electron barriers (Xing et al. and Liu et al.) were 0.16 to 0.63 eV under the calculated ones. The change from one contact to another is much less sure: in those spectra it was 0.23 eV off, no better than predicting no change (0.20), and in devices, mostly of thicker flakes that were calculated as one sheet, it was 0.34 eV off against 0.42, a gain that rests on one laboratory's series, with only 5 of 14 large calculated changes measured at half their size or more. One more measured contact gave no result, as its relaxation didn't settle. A later comparison, with one spectrum each of MoSSe, WSSe, PtTe₂, phosphorene, arsenene and PbI₂ (such as that of Sakano et al.), was worse: their hole barriers were 0.38 eV off (0.73 for phosphorene), and a change of channel 0.41 eV, against 0.73 for predicting none. Beyond those, only the dichalcogenides of Mo and W, PtSe₂, InSe and GaSe were compared. The other properties, the metallic compounds and most of the other contacts weren't.", "properties": {"electron barrier": {"bar": "missed, with an error of 0.23 eV in a change of contact in spectra, against 0.20 for predicting no change, though it met the bar in devices and, over all the spectra, for a change of channel", "least_change_taken_as_resolved": "0.45 eV"}, "hole barrier": {"bar": "missed, with an error of 0.23 eV in a change of contact in spectra, against 0.20 for predicting no change, though it met the bar in devices and, over all the spectra, for a change of channel", "least_change_taken_as_resolved": "0.45 eV"}}, "failed": {"a barrier's change between two contacts, against spectra": "an error in a change of 0.23 eV, against a bar of 0.40 and 0.20 for predicting no change, though it beat that against devices"}}, "limits": "This is an ideal, clean and static contact to an undoped sheet, unlike a metal that is evaporated straight onto one. The free sheet's edges are moved rigidly, which leaves out the contact's screening of the gap and the mixing of their states. Barriers read from transistors can be far lower. Only pure Fe, Co and Ni have spin, and no charge density wave is looked for, though a contact's free top layer can relax into one. The sheet can shift one thin slab's work function by up to about 0.3 eV.", "caution": "Some of these results are doubtful; see the notes after them.", "definitions": "The electron barrier is the sheet's conduction edge less the Fermi level, and the hole barrier the Fermi level less its valence edge. The spacing is between the two facing planes of atoms. The work of separation parts the two without letting either relax.", "free_sheet": {"structure": "pentagonal", "lattice_A": [5.407, 5.526], "ionisation_energy_eV": 6.224, "electron_affinity_eV": 3.987}, "values": {"electron_barrier_eV": 1.096, "hole_barrier_eV": 1.141, "work_function_of_slab_underside_eV": 4.985, "vacuum_level_change_on_adding_sheet_eV": 0.523, "rigid_work_of_separation_J_per_m2": 3.503, "spacing_between_outer_planes_A": 2.064}, "cells": [{"contact_thickness": "4 planes", "contact_strains": [0.0391, -0.0255], "area_A2": 119.52, "weight": 0.5, "values": {"electron_barrier_eV": 1.101, "hole_barrier_eV": 1.136, "work_function_of_slab_underside_eV": 4.988, "vacuum_level_change_on_adding_sheet_eV": 0.527, "rigid_work_of_separation_J_per_m2": 3.431, "spacing_between_outer_planes_A": 2.076}, "largest_force_eV_per_A": 0.025, "structure_from_learned_potential": {"cell_A": [[0.0, 5.526, 0.0], [-21.628, 0.0, 0.0], [0.0, 0.0, 25.029]], "symbols": ["S", "S", "Pd", "Pd", "S", "S", "S", "S", "Pd", "Pd", "S", "S", "S", "S", "Pd", "Pd", "S", "S", "S", "S", "Pd", "Pd", "S", "S", "Re", "Re", "Re", "Re", "Re", "Re", "Re", "Re", "Re", "Re", "Re", "Re", "Re", "Re", "Re", "Re", "Re", "Re", "Re", "Re", "Re", "Re", "Re", "Re", "Re", "Re", "Re", "Re", "Re", "Re", "Re", "Re", "Re", "Re", "Re", "Re", "Re", "Re", "Re", "Re", "Re", "Re", "Re", "Re", "Re", "Re", "Re", "Re", "Re", "Re", "Re", "Re", "Re", "Re", "Re", "Re", "Re", "Re", "Re", "Re", "Re", "Re", "Re", "Re", "Re", "Re", "Re", "Re", "Re", "Re", "Re", "Re"], "positions_A": [[-30.315, 3.71, 17.145], [-28.925, 6.426, 17.61], [-28.289, 4.533, 16.427], [-25.047, 7.461, 15.964], [-27.91, 8.006, 15.232], [-26.169, 5.407, 15.872], [-24.412, 4.113, 15.903], [-22.869, 7.087, 17.007], [-22.253, 4.966, 16.298], [-19.372, 7.407, 16.57], [-21.509, 8.332, 15.954], [-20.13, 5.58, 15.346], [-18.693, 3.824, 18.029], [-17.93, 5.7, 17.591], [-17.218, 4.054, 16.024], [-14.318, 6.801, 16.469], [-16.268, 7.322, 15.25], [-14.941, 4.638, 15.857], [-13.924, 3.378, 17.216], [-12.466, 6.072, 17.65], [-11.913, 4.177, 16.424], [-9.17, 7.122, 16.407], [-11.241, 7.638, 15.267], [-9.826, 4.959, 15.899], [0.007, 0.044, 13.508], [-21.666, 2.788, 13.537], [-2.374, 1.263, 13.476], [-2.411, 4.046, 13.524], [-4.714, 2.517, 13.524], [-7.237, 0.95, 13.589], [-4.798, 5.272, 13.478], [-7.225, 3.807, 13.518], [-9.572, 2.185, 13.522], [-12.062, 0.618, 13.556], [-9.594, 4.927, 13.516], [-12.057, 3.496, 13.513], [-14.429, 1.85, 13.543], [-16.894, 0.246, 13.571], [-14.415, 4.606, 13.523], [-16.892, 3.166, 13.454], [-19.277, 1.559, 13.528], [-19.219, 4.29, 13.593], [-1.602, 5.424, 11.396], [-1.602, 2.661, 11.396], [-4.005, 1.126, 11.396], [-4.005, 3.889, 11.396], [-6.408, 2.354, 11.396], [-8.811, 0.819, 11.396], [-6.408, 5.117, 11.396], [-8.811, 3.582, 11.396], [-11.214, 2.047, 11.396], [-13.618, 0.512, 11.396], [-11.214, 4.81, 11.396], [-13.618, 3.275, 11.396], [-16.021, 1.74, 11.396], [-18.424, 0.205, 11.396], [-16.021, 4.503, 11.396], [-18.424, 2.968, 11.396], [-20.827, 1.433, 11.396], [-20.827, 4.196, 11.396], [0.0, 0.0, 9.108], [-21.628, 2.763, 9.108], [-2.403, 1.228, 9.108], [-2.403, 3.991, 9.108], [-4.806, 2.456, 9.108], [-7.209, 0.921, 9.108], [-4.806, 5.219, 9.108], [-7.209, 3.684, 9.108], [-9.612, 2.149, 9.108], [-12.016, 0.614, 9.108], [-9.612, 4.912, 9.108], [-12.016, 3.377, 9.108], [-14.419, 1.842, 9.108], [-16.822, 0.307, 9.108], [-14.419, 4.605, 9.108], [-16.822, 3.07, 9.108], [-19.225, 1.535, 9.108], [-19.225, 4.298, 9.108], [-1.602, 5.424, 7.0], [-1.602, 2.661, 7.0], [-4.005, 1.126, 7.0], [-4.005, 3.889, 7.0], [-6.408, 2.354, 7.0], [-8.811, 0.819, 7.0], [-6.408, 5.117, 7.0], [-8.811, 3.582, 7.0], [-11.214, 2.047, 7.0], [-13.618, 0.512, 7.0], [-11.214, 4.81, 7.0], [-13.618, 3.275, 7.0], [-16.021, 1.74, 7.0], [-18.424, 0.205, 7.0], [-16.021, 4.503, 7.0], [-18.424, 2.968, 7.0], [-20.827, 1.433, 7.0], [-20.827, 4.196, 7.0]]}, "structure_after_dft": {"cell_A": [[0.0, 5.526, 0.0], [-21.628, 0.0, 0.0], [0.0, 0.0, 25.029]], "symbols": ["S", "S", "Pd", "Pd", "S", "S", "S", "S", "Pd", "Pd", "S", "S", "S", "S", "Pd", "Pd", "S", "S", "S", "S", "Pd", "Pd", "S", "S", "Re", "Re", "Re", "Re", "Re", "Re", "Re", "Re", "Re", "Re", "Re", "Re", "Re", "Re", "Re", "Re", "Re", "Re", "Re", "Re", "Re", "Re", "Re", "Re", "Re", "Re", "Re", "Re", "Re", "Re", "Re", "Re", "Re", "Re", "Re", "Re", "Re", "Re", "Re", "Re", "Re", "Re", "Re", "Re", "Re", "Re", "Re", "Re", "Re", "Re", "Re", "Re", "Re", "Re", "Re", "Re", "Re", "Re", "Re", "Re", "Re", "Re", "Re", "Re", "Re", "Re", "Re", "Re", "Re", "Re", "Re", "Re"], "positions_A": [[-30.297, 3.67, 17.092], [-28.978, 6.378, 17.611], [-28.334, 4.551, 16.312], [-25.041, 7.439, 15.999], [-27.904, 7.985, 15.202], [-26.151, 5.433, 15.904], [-24.407, 4.096, 15.899], [-22.839, 7.067, 16.974], [-22.243, 4.963, 16.263], [-19.358, 7.427, 16.545], [-21.489, 8.318, 15.952], [-20.045, 5.558, 15.312], [-18.698, 3.523, 18.176], [-17.996, 5.382, 17.645], [-17.147, 3.702, 16.235], [-14.299, 6.662, 16.408], [-16.275, 7.229, 15.278], [-14.989, 4.513, 15.869], [-13.897, 3.236, 17.182], [-12.5, 5.956, 17.71], [-11.928, 4.107, 16.419], [-9.193, 7.078, 16.363], [-11.253, 7.602, 15.254], [-9.872, 4.927, 15.882], [-0.01, 0.005, 13.524], [-21.675, 2.77, 13.504], [-2.385, 1.264, 13.459], [-2.402, 4.05, 13.519], [-4.702, 2.508, 13.499], [-7.224, 0.927, 13.572], [-4.797, 5.256, 13.497], [-7.217, 3.785, 13.478], [-9.561, 2.17, 13.509], [-12.06, 0.609, 13.524], [-9.607, 4.917, 13.498], [-12.038, 3.484, 13.481], [-14.423, 1.841, 13.513], [-16.87, 0.288, 13.482], [-14.443, 4.591, 13.523], [-16.883, 3.173, 13.481], [-19.275, 1.57, 13.537], [-19.232, 4.29, 13.508], [-1.602, 5.424, 11.407], [-1.602, 2.661, 11.407], [-4.005, 1.126, 11.407], [-4.005, 3.889, 11.407], [-6.408, 2.354, 11.407], [-8.811, 0.819, 11.407], [-6.408, 5.117, 11.407], [-8.811, 3.582, 11.407], [-11.214, 2.047, 11.407], [-13.618, 0.512, 11.407], [-11.214, 4.81, 11.407], [-13.618, 3.275, 11.407], [-16.021, 1.74, 11.407], [-18.424, 0.205, 11.407], [-16.021, 4.503, 11.407], [-18.424, 2.968, 11.407], [-20.827, 1.433, 11.407], [-20.827, 4.196, 11.407], [0.0, 0.0, 9.092], [-21.628, 2.763, 9.092], [-2.403, 1.228, 9.092], [-2.403, 3.991, 9.092], [-4.806, 2.456, 9.092], [-7.209, 0.921, 9.092], [-4.806, 5.219, 9.092], [-7.209, 3.684, 9.092], [-9.612, 2.149, 9.092], [-12.016, 0.614, 9.092], [-9.612, 4.912, 9.092], [-12.016, 3.377, 9.092], [-14.419, 1.842, 9.092], [-16.822, 0.307, 9.092], [-14.419, 4.605, 9.092], [-16.822, 3.07, 9.092], [-19.225, 1.535, 9.092], [-19.225, 4.298, 9.092], [-1.602, 5.424, 7.018], [-1.602, 2.661, 7.018], [-4.005, 1.126, 7.018], [-4.005, 3.889, 7.018], [-6.408, 2.354, 7.018], [-8.811, 0.819, 7.018], [-6.408, 5.117, 7.018], [-8.811, 3.582, 7.018], [-11.214, 2.047, 7.018], [-13.618, 0.512, 7.018], [-11.214, 4.81, 7.018], [-13.618, 3.275, 7.018], [-16.021, 1.74, 7.018], [-18.424, 0.205, 7.018], [-16.021, 4.503, 7.018], [-18.424, 2.968, 7.018], [-20.827, 1.433, 7.018], [-20.827, 4.196, 7.018]]}}, {"contact_thickness": "5 planes", "contact_strains": [0.0391, -0.0255], "area_A2": 119.52, "weight": 0.5, "values": {"electron_barrier_eV": 1.09, "hole_barrier_eV": 1.147, "work_function_of_slab_underside_eV": 4.982, "vacuum_level_change_on_adding_sheet_eV": 0.519, "rigid_work_of_separation_J_per_m2": 3.574, "spacing_between_outer_planes_A": 2.053}, "largest_force_eV_per_A": 0.025, "structure_from_learned_potential": {"cell_A": [[0.0, 5.526, 0.0], [-21.628, 0.0, 0.0], [0.0, 0.0, 27.259]], "symbols": ["S", "S", "Pd", "Pd", "S", "S", "S", "S", "Pd", "Pd", "S", "S", "S", "S", "Pd", "Pd", "S", "S", "S", "S", "Pd", "Pd", "S", "S", "Re", "Re", "Re", "Re", "Re", "Re", "Re", "Re", "Re", "Re", "Re", "Re", "Re", "Re", "Re", "Re", "Re", "Re", "Re", "Re", "Re", "Re", "Re", "Re", "Re", "Re", "Re", "Re", "Re", "Re", "Re", "Re", "Re", "Re", "Re", "Re", "Re", "Re", "Re", "Re", "Re", "Re", "Re", "Re", "Re", "Re", "Re", "Re", "Re", "Re", "Re", "Re", "Re", "Re", "Re", "Re", "Re", "Re", "Re", "Re", "Re", "Re", "Re", "Re", "Re", "Re", "Re", "Re", "Re", "Re", "Re", "Re", "Re", "Re", "Re", "Re", "Re", "Re", "Re", "Re", "Re", "Re", "Re", "Re", "Re", "Re", "Re", "Re", "Re", "Re"], "positions_A": [[-19.605, 4.424, 18.137], [-18.062, 7.399, 19.243], [-17.444, 5.277, 18.535], [-14.567, 7.717, 18.801], [-16.703, 8.644, 18.186], [-15.326, 5.891, 17.574], [-13.886, 4.136, 20.259], [-13.127, 6.013, 19.822], [-12.416, 4.372, 18.247], [-9.51, 7.106, 18.699], [-11.459, 7.628, 17.475], [-10.135, 4.945, 18.089], [-9.115, 3.684, 19.445], [-7.66, 6.378, 19.88], [-7.105, 4.484, 18.654], [-4.362, 7.43, 18.64], [-6.432, 7.947, 17.495], [-5.017, 5.268, 18.131], [-3.879, 4.018, 19.378], [-2.489, 6.734, 19.844], [-1.852, 4.84, 18.664], [1.39, 7.771, 18.193], [-1.476, 8.316, 17.46], [0.265, 5.718, 18.1], [0.009, 0.054, 15.705], [-21.532, 2.825, 15.754], [-2.43, 1.257, 15.819], [-2.419, 4.118, 15.748], [-4.763, 2.493, 15.751], [-7.256, 0.924, 15.787], [-4.786, 5.235, 15.746], [-7.252, 3.806, 15.742], [-9.621, 2.158, 15.774], [-12.09, 0.55, 15.802], [-9.609, 4.912, 15.752], [-12.086, 3.475, 15.684], [-14.47, 1.87, 15.758], [-16.819, 0.352, 15.739], [-14.413, 4.594, 15.826], [-16.862, 3.096, 15.767], [-19.194, 1.57, 15.708], [-19.231, 4.354, 15.754], [-1.602, 5.424, 13.619], [-1.602, 2.661, 13.619], [-4.005, 1.126, 13.619], [-4.005, 3.889, 13.619], [-6.408, 2.354, 13.619], [-8.811, 0.819, 13.619], [-6.408, 5.117, 13.619], [-8.811, 3.582, 13.619], [-11.214, 2.047, 13.619], [-13.618, 0.512, 13.619], [-11.214, 4.81, 13.619], [-13.618, 3.275, 13.619], [-16.021, 1.74, 13.619], [-18.424, 0.205, 13.619], [-16.021, 4.503, 13.619], [-18.424, 2.968, 13.619], [-20.827, 1.433, 13.619], [-20.827, 4.196, 13.619], [0.0, 0.0, 11.375], [-21.628, 2.763, 11.375], [-2.403, 1.228, 11.375], [-2.403, 3.991, 11.375], [-4.806, 2.456, 11.375], [-7.209, 0.921, 11.375], [-4.806, 5.219, 11.375], [-7.209, 3.684, 11.375], [-9.612, 2.149, 11.375], [-12.016, 0.614, 11.375], [-9.612, 4.912, 11.375], [-12.016, 3.377, 11.375], [-14.419, 1.842, 11.375], [-16.822, 0.307, 11.375], [-14.419, 4.605, 11.375], [-16.822, 3.07, 11.375], [-19.225, 1.535, 11.375], [-19.225, 4.298, 11.375], [-1.602, 5.424, 9.111], [-1.602, 2.661, 9.111], [-4.005, 1.126, 9.111], [-4.005, 3.889, 9.111], [-6.408, 2.354, 9.111], [-8.811, 0.819, 9.111], [-6.408, 5.117, 9.111], [-8.811, 3.582, 9.111], [-11.214, 2.047, 9.111], [-13.618, 0.512, 9.111], [-11.214, 4.81, 9.111], [-13.618, 3.275, 9.111], [-16.021, 1.74, 9.111], [-18.424, 0.205, 9.111], [-16.021, 4.503, 9.111], [-18.424, 2.968, 9.111], [-20.827, 1.433, 9.111], [-20.827, 4.196, 9.111], [0.0, 0.0, 7.0], [-21.628, 2.763, 7.0], [-2.403, 1.228, 7.0], [-2.403, 3.991, 7.0], [-4.806, 2.456, 7.0], [-7.209, 0.921, 7.0], [-4.806, 5.219, 7.0], [-7.209, 3.684, 7.0], [-9.612, 2.149, 7.0], [-12.016, 0.614, 7.0], [-9.612, 4.912, 7.0], [-12.016, 3.377, 7.0], [-14.419, 1.842, 7.0], [-16.822, 0.307, 7.0], [-14.419, 4.605, 7.0], [-16.822, 3.07, 7.0], [-19.225, 1.535, 7.0], [-19.225, 4.298, 7.0]]}, "structure_after_dft": {"cell_A": [[0.0, 5.526, 0.0], [-21.628, 0.0, 0.0], [0.0, 0.0, 27.259]], "symbols": ["S", "S", "Pd", "Pd", "S", "S", "S", "S", "Pd", "Pd", "S", "S", "S", "S", "Pd", "Pd", "S", "S", "S", "S", "Pd", "Pd", "S", "S", "Re", "Re", "Re", "Re", "Re", "Re", "Re", "Re", "Re", "Re", "Re", "Re", "Re", "Re", "Re", "Re", "Re", "Re", "Re", "Re", "Re", "Re", "Re", "Re", "Re", "Re", "Re", "Re", "Re", "Re", "Re", "Re", "Re", "Re", "Re", "Re", "Re", "Re", "Re", "Re", "Re", "Re", "Re", "Re", "Re", "Re", "Re", "Re", "Re", "Re", "Re", "Re", "Re", "Re", "Re", "Re", "Re", "Re", "Re", "Re", "Re", "Re", "Re", "Re", "Re", "Re", "Re", "Re", "Re", "Re", "Re", "Re", "Re", "Re", "Re", "Re", "Re", "Re", "Re", "Re", "Re", "Re", "Re", "Re", "Re", "Re", "Re", "Re", "Re", "Re"], "positions_A": [[-19.579, 4.458, 18.16], [-18.0, 7.412, 19.251], [-17.429, 5.304, 18.498], [-14.526, 7.759, 18.775], [-16.671, 8.662, 18.201], [-15.268, 5.914, 17.529], [-13.747, 3.985, 20.306], [-13.158, 5.915, 19.822], [-12.485, 4.28, 18.224], [-9.511, 7.083, 18.659], [-11.475, 7.621, 17.472], [-10.193, 4.935, 18.103], [-9.13, 3.657, 19.443], [-7.702, 6.359, 19.927], [-7.158, 4.505, 18.636], [-4.41, 7.473, 18.594], [-6.469, 7.978, 17.478], [-5.088, 5.311, 18.111], [-3.873, 4.067, 19.319], [-2.553, 6.789, 19.819], [-1.927, 4.987, 18.485], [1.461, 7.787, 18.19], [-1.5, 8.378, 17.413], [0.272, 5.822, 18.107], [0.012, 0.058, 15.733], [-21.526, 2.834, 15.74], [-2.416, 1.262, 15.841], [-2.428, 4.141, 15.694], [-4.762, 2.491, 15.742], [-7.255, 0.938, 15.785], [-4.804, 5.246, 15.733], [-7.249, 3.833, 15.703], [-9.621, 2.15, 15.765], [-12.089, 0.551, 15.79], [-9.63, 4.903, 15.765], [-12.076, 3.471, 15.661], [-14.474, 1.901, 15.772], [-16.843, 0.317, 15.745], [-14.415, 4.601, 15.787], [-16.873, 3.092, 15.76], [-19.208, 1.59, 15.694], [-19.221, 4.378, 15.777], [-1.602, 5.424, 13.605], [-1.602, 2.661, 13.605], [-4.005, 1.126, 13.605], [-4.005, 3.889, 13.605], [-6.408, 2.354, 13.605], [-8.811, 0.819, 13.605], [-6.408, 5.117, 13.605], [-8.811, 3.582, 13.605], [-11.214, 2.047, 13.605], [-13.618, 0.512, 13.605], [-11.214, 4.81, 13.605], [-13.618, 3.275, 13.605], [-16.021, 1.74, 13.605], [-18.424, 0.205, 13.605], [-16.021, 4.503, 13.605], [-18.424, 2.968, 13.605], [-20.827, 1.433, 13.605], [-20.827, 4.196, 13.605], [0.0, 0.0, 11.381], [-21.628, 2.763, 11.381], [-2.403, 1.228, 11.381], [-2.403, 3.991, 11.381], [-4.806, 2.456, 11.381], [-7.209, 0.921, 11.381], [-4.806, 5.219, 11.381], [-7.209, 3.684, 11.381], [-9.612, 2.149, 11.381], [-12.016, 0.614, 11.381], [-9.612, 4.912, 11.381], [-12.016, 3.377, 11.381], [-14.419, 1.842, 11.381], [-16.822, 0.307, 11.381], [-14.419, 4.605, 11.381], [-16.822, 3.07, 11.381], [-19.225, 1.535, 11.381], [-19.225, 4.298, 11.381], [-1.602, 5.424, 9.125], [-1.602, 2.661, 9.125], [-4.005, 1.126, 9.125], [-4.005, 3.889, 9.125], [-6.408, 2.354, 9.125], [-8.811, 0.819, 9.125], [-6.408, 5.117, 9.125], [-8.811, 3.582, 9.125], [-11.214, 2.047, 9.125], [-13.618, 0.512, 9.125], [-11.214, 4.81, 9.125], [-13.618, 3.275, 9.125], [-16.021, 1.74, 9.125], [-18.424, 0.205, 9.125], [-16.021, 4.503, 9.125], [-18.424, 2.968, 9.125], [-20.827, 1.433, 9.125], [-20.827, 4.196, 9.125], [0.0, 0.0, 7.028], [-21.628, 2.763, 7.028], [-2.403, 1.228, 7.028], [-2.403, 3.991, 7.028], [-4.806, 2.456, 7.028], [-7.209, 0.921, 7.028], [-4.806, 5.219, 7.028], [-7.209, 3.684, 7.028], [-9.612, 2.149, 7.028], [-12.016, 0.614, 7.028], [-9.612, 4.912, 7.028], [-12.016, 3.377, 7.028], [-14.419, 1.842, 7.028], [-16.822, 0.307, 7.028], [-14.419, 4.605, 7.028], [-16.822, 3.07, 7.028], [-19.225, 1.535, 7.028], [-19.225, 4.298, 7.028]]}}], "notes_on_the_results": {"notes": ["in the first cell, the atoms of the sheet's lowest plane lie from 1.70 to 2.45 Å over the contact's top plane, and the barriers are means over places that differ by up to 0.43 eV", "in the second cell, the atoms of the sheet's lowest plane lie from 1.66 to 2.45 Å over the contact's top plane, and the barriers are means over places that differ by up to 0.42 eV", "a bond in the sheet has changed by over 10%, so the barriers only say where the free sheet's edges would lie"]}, "run_times": ["starting structure from the learned potential PET-MAD, 2 runs (96 to 114 atoms): 145 to 160 s each on 16 vCPUs (AMD EPYC).", "r²SCAN+rVV10 relaxation in our DFT code, 2 runs (96 to 114 atoms): 761 to 816 s each on 60 vCPUs (AMD EPYC).", "r²SCAN+rVV10 single point in our DFT code, 2 runs (96 to 114 atoms): 149 to 208 s each on 60 vCPUs (AMD EPYC).", "r²SCAN+rVV10 single points on the whole and its two parts in our DFT code, 2 runs (96 to 114 atoms): 372 to 592 s each on 60 vCPUs (Intel Xeon)."]}